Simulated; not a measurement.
{"formula": "LaIrAuSn2", "space_group": "P4/nmm", "property": "Mössbauer parameters", "of": {"nucleus": "197Au"}, "method": {"name": "r²SCAN", "program": "dft", "known_error": "Those of linear gold(I) were 11 to 38% too small, and those of square-planar gold(III) up to 1.9 mm/s off, most of all where the measured one is near zero."}, "notes": ["Spin–orbit coupling is left out, which can move the gradients at and beside Ir, Au and Sn. In our tests it moved some heavy elements' by next to nothing, and Bi's in Bi₂Se₃ by over half.", "The line was fitted to shifts from −1.47 to +2.45 mm/s, so one outside that range may be further off."], "structure": {"origin_choice": 2, "cell": {"a": 4.638, "c": 10.765}, "sites": [["La", "2c", 0.25, 0.25, 0.2547], ["Ir", "2c", 0.25, 0.25, 0.6216], ["Au", "2a", 0.75, 0.25, 0], ["Sn", "2b", 0.75, 0.25, 0.5], ["Sn", "2c", 0.25, 0.25, 0.8595]], "relaxed_in": "r²SCAN", "starting_structure": "a calculated one from the Open Quantum Materials Database"}, "values": {"sites": {"Au": {"isomer_shift_mm_per_s": null, "quadrupole_splitting_mm_per_s": -0.88, "Vzz_1e21_V_per_m2": -8.31, "asymmetry": 0, "Vzz_axis": "along c"}}}, "ground_state": {"method": "r²SCAN", "program": "dft", "energy_above_hull_meV_per_atom": 0, "magnetic_order": "none"}, "notes_on_the_results": {"notes": ["The parameters are for atoms at rest. Velocities are for the γ ray of 77.3 keV. The splitting has the sign of eQVzz, for the ground level's tabulated quadrupole moment Q of +547 mb (Stone, IAEA, INDC(NDS)-0833, 2021).", "At Au the isomer shift comes out as +2.56 mm/s.", "By Löwdin's projections in the DFT code, Au's d orbitals hold 9.65 electrons, and dxy + dx²−y² − (dxz + dyz)/2 − dz² is +0.02, with z along the axis of Vzz. These counts move charge from anions to cations, so they compare only between sites with like neighbours, and to about 0.03 electron. A positive imbalance makes Vzz more positive, but uneven p orbitals, which aren't counted, often outweigh it.", "The isomer shift is against a source in Pt, from the density at the nucleus by a straight line that is fitted to the measured shifts of 12 sites. It misses those by nearly a fifth of their range, so the shift isn't given as a value."]}, "run_times": {"this_property": ["r²SCAN single point with electric field gradients (10 atoms, 1,690 k-points): 2.4 min on 4 vCPUs (Intel Xeon).", "r²SCAN single point with electric field gradients on a coarser k-mesh as a check (10 atoms, 784 k-points): 2.1 min on 4 vCPUs (Intel Xeon).", "r²SCAN single point (10 atoms, 384 k-points): 29 s on 4 vCPUs (AMD EPYC).", "Together these used 20 vCPU-minutes."]}}